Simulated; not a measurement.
{"defect": "a vacancy of O", "place": "6.1 Å from the electrode's outer plane at interface 1, in the amorphous HfO₂", "stack": "amorphous HfO₂ between TiN(001) electrodes with 5.2 more O per nm²", "series": ["A vacancy of O, in a stack of amorphous HfO₂ between TiN(001) electrodes with 5.2 more O per nm², by its depth"], "model": "The clean cell has 301 atoms and an area of 116 Å², with sides of 10.8 and 10.8 Å. It repeats the electrode and the oxide with no vacuum, so it's a shorted capacitor with two interfaces, whose outer planes of metal are 20.0 Å apart. The electrode is 5 atomic planes of rock-salt TiN(001). It has r²SCAN's lattice. The oxide has 6 O atoms beyond its formula for each interface. So thin a glass lies partly in layers along the electrodes. In r²SCAN this glass's bands lie about 0.3 eV higher in its middle than near its faces, which a charged defect feels, and which the given edges average out. The learned potential PET-MAD melted the oxide and cooled it over 19 ps to its bulk's density, with springs that kept the electrode whole and the layers from mixing. r²SCAN took the lowest of 3 such stacks, tried 14 local disturbances on it (none of the last round lowered it by over 0.06 eV), and relaxed its atoms and period. It is one model, and a real interface has many structures. A barrier comes from a straight line through the oxide's inner potentials, extended towards the metal, though in a glass they can bend. ", "method": "Plane-wave PAW DFT, with waves that fade out about a cutoff of 510 eV and end at 561, a shifted 2×2×1 k-mesh and 0.2 eV of Gaussian smearing, extrapolated to none. The meta-GGA r²SCAN and the screened hybrid HSE06 each relaxed all the atoms, and the meta-GGA LAK is a single point on r²SCAN's structures. Each functional's last run had a search for lower electronic states, and a free spin unless a note says otherwise. A hybrid gives the oxide the widest gap of these, and is the least suited to the metal. The learned potential PET-MAD relaxed 8 starts at this site. r²SCAN relaxed 2 of the resulting forms and the unrelaxed site, and then the lowest with its ions moved as for a higher and a lower charge. HSE06 began from r²SCAN's lowest, from any near rival of another charge, from the unrelaxed site, and with those moves if a level lay near the Fermi level. Before r²SCAN's lowest form was chosen, another learned potential relaxed 64 distortions of the best so far, which gave no new form to try. The lattice is the clean stack's. Every formation energy includes r²SCAN's step to a 4×4×1 mesh, which is +0.13 eV. The oxide's band edges are its bulk's in the same functional, lined up by the potential at its inner atoms. A glass's lie in the tails of its bands. The cell is neutral, so any charge on the defect comes from the electrodes, whose Fermi level sets it. Every value is for this cell's 8.6 × 10¹³ defects per cm², with no correction to a lone defect. Inside the oxide that density favours smaller charges, lowers a positive defect's levels and raises a negative one's. No value has vibrations or temperature.", "known_errors": "Against 10 measured barriers for electrons, in stacks with stoichiometric interfaces, HSE06 was 1.34 eV off on average (42% of their size), mostly too low. That failed our check, as it did no better between like cases than predicting no change. Against 8 measured barriers for electrons, in stacks with oxidised interfaces, HSE06 was 0.80 eV off on average (25% of their size), mostly too low. That failed our check, as it did no better between like cases than predicting no change. A defect's shift of the barrier had the measured sign in 9 of 9 cases in HSE06, as a median over sites, though 7 of those medians were under 0.1 eV. No formation energy or size of a shift was checked. Where this model's barriers differ from a real gate's, a defect inside the oxide can take another charge there, and its energy differs by about its charge times that. In r²SCAN, doubling the cell's area (at one k-point) lowered the formation energies of charged defects inside the oxide by 0.07 to 0.21 eV in HfO₂ (four cases, averaging 3.5% of their mean size) and by 0.4 to 0.5 eV in SiO₂ (three, 23%). It moved two in amorphous Al₂O₃ by −0.1 and +0.7 eV, the second of which had rebuilt the small cell's glass, and two at an interface by up to 0.06 eV. A harder search, from other random starts, agreed within 0.02 eV in 22 of 23 sampled cases, and lowered one O vacancy in a glass by 1.4 eV (23%). Both used only PET-MAD. Further starts from another learned potential lowered 5 of 50 cases by over 0.1 eV, by a median of 0.4 eV (19%) and up to 4.8, and the method says whether this case had those. No search annealed, so a lower form can still be missed, above all in a glass.", "notes": ["In HSE06 and r²SCAN the bonding also changed over 5 Å from the defect (6 bonds), which is particular to this model, and the bands' shifts include that dipole. Atoms there moved by up to 0.7 Å, so in another cell the energy could differ by half an eV or more.", "By a continuum model that is good to about a factor of two, with a charge of +2 its periodic copies raise the formation energy by roughly 0.1 eV, against a lone defect's between the same electrodes."], "conventions": "A formation energy exchanges atoms with O₂ molecules. Edges and peaks count from the Fermi level, and the near atoms' places from the defect, with z rising through the oxide from interface 1 to 2. The barrier runs from the Fermi level to the oxide's conduction edge, and HSE06's is for its own relaxed stack. The bands' shift fades towards a far electrode because the two are shorted. A peak is one in the density of Kohn–Sham states on the oxide's atoms near the defect, between −5 and +2.8 eV, and isn't a charge transition level. An orbital of both spins that lay wholly on those atoms would count as two states. The defect's charge state counts from the clean site, and is inferred from the count of electrons, the spin and the electrode's gain of Bader electrons, where those agree. Other charge states are given if they were found within 0.7 eV in r²SCAN, or 0.35 in HSE06. The electrode's gain is a tenth to four fifths of the charge, since the oxide's polarisation offsets part of it, and its outer layer can take part. The energy of moving this site's O atom elsewhere is the vacancy's formation energy plus that of the O in its new place, in a separate cell with r²SCAN's structure, so the two don't interact. A negative scavenging energy means that the electrode's interior would take it. An O that is added at the interface often takes another's site and pushes that one along it or into the oxide, so its energy depends on this model's structure.", "the_site_in_the_clean_stack_in_r²SCAN": [{"atom": "O244", "bonds_angstrom": ["Hf 2.00", "Hf 2.04", "Hf 2.11"], "bader_charge": -1.32}], "formation_energy_eV": {"HSE06": 3.38, "LAK": 3.43, "r²SCAN": 3.56}, "inferred_charge_state": {"HSE06": "+2", "LAK": "+2", "r²SCAN": "+2"}, "scavenging_energies_eV": {"on an inner site of the electrode's N, which is pushed towards the interface or into it": {"HSE06": 4.05, "LAK": 4.05, "r²SCAN": 4.05}}, "moving_its_O_to_the_nearer_interface_eV": {"HSE06": 1.83, "LAK": 1.63, "r²SCAN": 1.72}, "agreement_of_the_functionals": {"formation_energy": "the same sign in all, with a spread of 0.18 eV, or 5% of its mean size"}, "relaxed_structure": {"HSE06": {"bonds_angstrom": {"Hf187": {"O142": 2.03, "O290": 2.06, "O225": 2.08, "O224": 2.1, "O135": 2.18}, "Hf157": {"O252": 2.04, "O145": 2.11, "O293": 2.13, "O246": 2.14, "O219": 2.18, "O224": 2.25, "O257": 2.25}, "Hf267": {"O197": 1.95, "O242": 1.97, "O290": 1.99, "O257": 2.14, "O190": 2.18, "O158": 2.76}}, "distances_across_the_vacancy_angstrom": {"Hf187–Hf267": {"now": 3.7, "clean": 3.35}, "Hf187–Hf157": {"now": 3.61, "clean": 3.55}, "Hf157–Hf267": {"now": 3.95, "clean": 3.58}}, "new_bonds_between_host_atoms_angstrom": {"O153–Hf168": 2.43, "Hf157–O224": 2.25, "O158–Hf267": 2.76, "Hf168–O259": 2.22, "O186–Hf195": 2.71}, "broken_bonds_angstrom": {"Ti21–O297": 2.69, "O158–Hf203": 3.02, "Hf168–O243": 3.24, "Hf278–O290": 3.39}, "largest_move_of_a_host_atom_angstrom": {"within 5 Å": 0.78, "beyond": 0.71}, "near_atoms_angstrom": {"O290": [1.14, 1.27, 0.46], "Hf187": [-0.64, 1.86, -0.41], "O224": [-1.97, 0.37, 0.25], "O257": [-0.05, -1.49, 1.5], "Hf157": [-1.3, -1.69, -0.36], "O252": [-0.02, -1.38, -1.92], "Hf267": [1.53, -0.09, 1.87], "O135": [0.91, 1.98, -1.95], "O292": [2.69, -0.34, -1.63], "O225": [-0.97, 2.71, 1.45], "O233": [-1.92, 1.6, -2.04], "O293": [-2.58, -0.89, -1.88], "O197": [2.96, -1.15, 1.09], "O219": [0.05, -3.39, -0.22], "O234": [-1.62, 0.33, 3.23], "O246": [-2.69, -2.15, 1.2], "Hf280": [2.48, 2.71, -0.58], "O242": [1.01, -0.06, 3.77], "O142": [-0.47, 3.79, -1.0], "O190": [3.14, 1.19, 2.6], "O145": [-2.41, -3.32, -1.12], "O158": [1.92, -2.49, 3.18]}}, "r²SCAN": {"bonds_angstrom": {"Hf187": {"O142": 2.03, "O290": 2.06, "O225": 2.07, "O233": 2.07, "O224": 2.12, "O135": 2.2}, "Hf157": {"O252": 2.06, "O293": 2.12, "O145": 2.12, "O246": 2.14, "O219": 2.18, "O257": 2.23, "O224": 2.27}, "Hf267": {"O197": 1.95, "O242": 1.97, "O290": 1.99, "O257": 2.13, "O190": 2.18, "O158": 2.76}}, "distances_across_the_vacancy_angstrom": {"Hf187–Hf267": {"now": 3.69, "clean": 3.35}, "Hf187–Hf157": {"now": 3.61, "clean": 3.54}, "Hf157–Hf267": {"now": 3.91, "clean": 3.56}}, "new_bonds_between_host_atoms_angstrom": {"Hf157–O224": 2.27, "O158–Hf267": 2.76, "O166–Hf168": 2.81, "Hf168–O259": 2.26, "O186–Hf195": 2.74}, "broken_bonds_angstrom": {"O158–Hf203": 3.01, "Hf168–O243": 3.35, "Hf278–O290": 3.4}, "largest_move_of_a_host_atom_angstrom": {"within 5 Å": 0.82, "beyond": 0.73}}}, "other_minima_without_the_electronic_search": {"HSE06": [{"eV_higher": 0.22}]}, "electrons": {"HSE06": {"oxide_edges_nearest_the_defect_in_the_clean_stack_eV": {"conduction": 2.75}, "those_edges_as_the_layer_of_defects_shifts_them_eV": {"valence": -3.25, "conduction": 2.3}, "peaks_that_it_adds_in_that_gap": "none found", "bader_electrons_gained_by_the_electrode": 0.78, "bader_charges": {"Hf187": 2.73, "Hf157": 2.73, "Hf267": 2.74}, "their_changes_from_the_clean_stack": {"Hf187": -0.02, "Hf157": -0.03, "Hf267": -0.02}, "spin_on_the_near_atoms_muB": 0.0, "shift_of_the_oxide's_bands_eV_by_distance_from_that_interface": {"4 Å": -0.32, "8 Å": -0.47, "11 Å": -0.32, "13 Å": -0.34, "16 Å": -0.29}}, "LAK": {"oxide_edges_nearest_the_defect_in_the_clean_stack_eV": {"conduction": 2.49}, "those_edges_as_the_layer_of_defects_shifts_them_eV": {"valence": -2.53, "conduction": 2.06}, "peaks_that_it_adds_in_that_gap": "none found", "bader_electrons_gained_by_the_electrode": 0.7, "bader_charges": {"Hf187": 2.73, "Hf157": 2.74, "Hf267": 2.74}, "their_changes_from_the_clean_stack": {"Hf187": -0.02, "Hf157": -0.02, "Hf267": -0.02}, "spin_on_the_near_atoms_muB": 0.0, "shift_of_the_oxide's_bands_eV_by_distance_from_that_interface": {"4 Å": -0.29, "8 Å": -0.43, "11 Å": -0.32, "13 Å": -0.32, "16 Å": -0.3}}, "r²SCAN": {"those_edges_as_the_layer_of_defects_shifts_them_eV": {"valence": -2.43}, "peaks_that_it_adds_in_that_gap": "none found", "bader_electrons_gained_by_the_electrode": 0.68, "bader_charges": {"Hf187": 2.68, "Hf157": 2.69, "Hf267": 2.69}, "their_changes_from_the_clean_stack": {"Hf187": -0.02, "Hf157": -0.03, "Hf267": -0.02}, "spin_on_the_near_atoms_muB": 0.0, "shift_of_the_oxide's_bands_eV_by_distance_from_that_interface": {"4 Å": -0.28, "8 Å": -0.43, "11 Å": -0.31, "13 Å": -0.31, "16 Å": -0.3}}}, "run_times": ["search of the defect's forms with the learned potential PET-MAD, 5 runs (300 to 302 atoms): 137 to 512 s each on 16 vCPUs (AMD EPYC, Intel Xeon).", "relaxation with r²SCAN, 22 runs (300 to 302 atoms): 154 to 870 s each on 16 vCPUs (AMD EPYC, Intel Xeon).", "single point with r²SCAN, 12 runs (300 to 302 atoms): 286 to 1,299 s each on 32 vCPUs (AMD EPYC).", "relaxation with r²SCAN, 5 runs (300 atoms): 622 to 1,070 s each on 32 vCPUs (AMD EPYC).", "relaxations with a learned potential, and not DFT, 5 runs (300 to 302 atoms): 12 to 17 s each on one shared H100.", "single point with HSE06, 6 runs (300 to 302 atoms): 203 to 475 s each on one H200.", "relaxation with HSE06, 2 runs (300 to 301 atoms): 49 to 187 s each on one H200.", "relaxation with HSE06, 2 runs (300 to 301 atoms): 44 to 108 s each on one H100.", "single point with HSE06, 2 runs (300 to 302 atoms): 225 to 306 s each on one H100.", "single point with LAK, 6 runs (300 to 302 atoms): 704 to 1,753 s each on 32 vCPUs (AMD EPYC, Intel Xeon).", "survey of an interstitial's places with the learned potential PET-MAD, 2 runs (302 atoms): 104 to 164 s each on 16 vCPUs (Intel Xeon).", "single point with PBEsol, 5 runs (300 to 302 atoms): 631 to 1,056 s each on 32 vCPUs (AMD EPYC)."]}